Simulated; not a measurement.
{"formula": "Zr2TaC2", "space_group": "C2/c", "property": "phonon spectrum", "method": {"name": "harmonic phonons by finite displacements in r²SCAN", "program": "The DFT code for the forces and phonopy 4.13 for the interpolation, with our own scripts for the force constants and sums", "known_error": "In our tests on crystals that r²SCAN makes metals without moments, the entropy at 298 K was typically 2% from the measured one and at worst 13% too low (13 crystals), the highest optical frequency at Γ, without any longitudinal shift, typically 4% and at worst 14% (14), and the zone's boundary wasn't tested."}, "notes": ["The force constants are from frozen waves at 6 distinct wavevectors, on a superlattice that is at least 11 Å across.", "The electrons are smeared by 0.15 eV, which weakens any anomaly that comes from the Fermi surface.", "The sums over the modes are given whether or not the crystal survives to each temperature, and leave out anharmonicity, thermal expansion and the electrons' part.", "The k-points can move a metal's low modes far: in our tests a denser mesh raised one by half in one metal, and made a large imaginary one real in another.", "An instability that the Fermi surface causes between the calculated wavevectors could be missed, as could a weak one to a uniform strain.", "The Debye temperature is that of a Debye spectrum with the same mean frequency, and can lie far from the usual one, which rests on the sound waves.", "The dispersion's lines are in the reciprocal axes of the conventional cell, and run from Γ up to the wave that doubles the primitive cell. A point with * is interpolated, which is least sure for the lowest branches, and can make a real mode imaginary.", "Wavevectors q are in the reciprocal axes of the conventional cell. After ≡ comes the shortest equivalent one.", "The values leave out spin–orbit coupling."], "structure": {"cell": {"a": 5.589, "b": 9.951, "c": 5.581, "beta": 107.77}, "sites": [["Zr", "4e", 0, 0.0766, 0.25], ["Zr", "4e", 0, 0.7542, 0.25], ["Ta", "4e", 0, 0.4403, 0.25], ["C", "8f", 0.2377, 0.4188, 0.0005]], "relaxed_in": "r²SCAN", "starting_structure": "a calculated one from the Alexandria database"}, "values": {"has_imaginary_modes": false, "highest_frequency_cm-1": 655, "optical_frequencies_at_gamma_cm-1": [126, 148, 152, 155, 166, 177, 189, 194, 196, 217, 222, 229, 246, 259, 261, 523, 525, 531, 560, 565, 566, 590, 593, 596, 597, 634, 655], "frequencies_at_zone_boundary_cm-1": {"q = (1/2, 1/2, 1/2)": [76, 129, 129, 131, 136, 160, 163, 163, 168, 176, 178, 193, 204, 207, 227, 229, 243, 262, 505, 519, 523, 539, 558, 560, 577, 594, 601, 604, 630, 642], "q = (1, 0, 0) ≡ (0, 1, 0)": [76, 97, 128, 128, 136, 147, 152, 161, 169, 174, 194, 204, 220, 220, 230, 232, 252, 255, 511, 521, 533, 538, 543, 567, 574, 599, 606, 613, 635, 637], "q = (1/2, 1/2, 0)": [104, 109, 115, 132, 139, 146, 151, 165, 178, 195, 199, 200, 205, 216, 221, 236, 245, 258, 508, 516, 538, 544, 558, 581, 583, 591, 608, 610, 610, 626], "q = (0, 0, 1/2)": [107, 107, 111, 111, 148, 148, 158, 158, 184, 184, 202, 202, 209, 209, 231, 231, 255, 255, 519, 519, 549, 549, 572, 572, 583, 583, 608, 608, 624, 624], "q = (1, 0, 1/2) ≡ (0, 1, 1/2)": [116, 116, 124, 124, 139, 139, 166, 166, 175, 175, 201, 201, 206, 206, 234, 234, 246, 246, 515, 515, 532, 532, 562, 562, 587, 587, 604, 604, 616, 616]}, "dispersion_cm-1": {"(ζ, 0, 0)": {"ζ = 0": [0, 0, 0, 126, 148, 152, 155, 166, 177, 189, 194, 196, 217, 222, 229, 246, 259, 261, 523, 525, 531, 560, 565, 566, 590, 593, 596, 597, 634, 655], "ζ = 1/2*": [107, 108, 119, 127, 144, 144, 151, 169, 171, 193, 195, 208, 209, 214, 217, 233, 246, 259, 511, 514, 541, 542, 557, 581, 584, 591, 606, 609, 619, 620], "ζ = 1": [76, 97, 128, 128, 136, 147, 152, 161, 169, 174, 194, 204, 220, 220, 230, 232, 252, 255, 511, 521, 533, 538, 543, 567, 574, 599, 606, 613, 635, 637]}, "(0, ζ, 0)": {"ζ = 0": [0, 0, 0, 126, 148, 152, 155, 166, 177, 189, 194, 196, 217, 222, 229, 246, 259, 261, 523, 525, 531, 560, 565, 566, 590, 593, 596, 597, 634, 655], "ζ = 1/2*": [47, 64, 92, 128, 142, 150, 153, 162, 174, 183, 193, 200, 218, 221, 231, 247, 248, 258, 516, 523, 532, 551, 552, 567, 580, 594, 604, 607, 634, 647], "ζ = 1": [76, 97, 128, 128, 136, 147, 152, 161, 169, 174, 194, 204, 220, 220, 230, 232, 252, 255, 511, 521, 533, 538, 543, 567, 574, 599, 606, 613, 635, 637]}, "(0, 0, ζ)": {"ζ = 0": [0, 0, 0, 126, 148, 152, 155, 166, 177, 189, 194, 196, 217, 222, 229, 246, 259, 261, 523, 525, 531, 560, 565, 566, 590, 593, 596, 597, 634, 655], "ζ = 1/4*": [57, 65, 96, 126, 144, 149, 154, 169, 176, 186, 187, 203, 216, 219, 231, 245, 248, 261, 520, 526, 532, 561, 566, 569, 587, 590, 598, 604, 623, 645], "ζ = 1/2": [107, 107, 111, 111, 148, 148, 158, 158, 184, 184, 202, 202, 209, 209, 231, 231, 255, 255, 519, 519, 549, 549, 572, 572, 583, 583, 608, 608, 624, 624]}}, "density_of_states": {"bin_width_cm-1": 40, "percent_of_modes": [0, 1, 7, 15, 15, 15, 7, 0, 0, 0, 0, 0, 5, 10, 13, 11, 1]}, "mean_frequency_cm-1": 335, "mean_frequency_by_element_cm-1": {"Zr": 196, "Ta": 156, "C": 564}, "debye_temperature_of_the_mean_frequency_K": 643, "widest_gap_cm-1": 239, "branch_groups": [{"branches": 18, "range_cm-1": [0, 266], "kinetic_energy_percent": {"Zr": 66, "Ta": 33}}, {"branches": 12, "range_cm-1": [505, 655], "kinetic_energy_percent": {"C": 98}}], "zero_point_energy_meV_per_atom": 62.3, "vibrational_free_energy_meV_per_atom": {"50 K": 62, "100 K": 61, "200 K": 50, "298 K": 32, "600 K": -59, "1000 K": -237}, "vibrational_entropy_J_per_K_mol_atoms": {"50 K": 1.1, "100 K": 5.3, "200 K": 14.0, "298 K": 21.1, "600 K": 36.3, "1000 K": 48.4}, "isochoric_heat_capacity_J_per_K_mol_atoms": {"50 K": 3.2, "100 K": 9.2, "200 K": 15.9, "298 K": 19.5, "600 K": 23.3, "1000 K": 24.3}, "isochoric_specific_heat_at_298_K_J_per_g_K": 0.252, "mean_on_site_force_constant_N_per_m": {"Zr": 229, "Ta": 305, "C": 229}, "rms_displacement_along_one_axis_at_298_K_Å": {"Zr": 0.057, "Ta": 0.05, "C": 0.062}, "rms_displacement_along_one_axis_at_0_K_Å": {"Zr": 0.033, "Ta": 0.026, "C": 0.051}, "rms_displacement_by_axis_at_298_K_Å": {"Zr": {"a": 0.06, "b": 0.054, "c": 0.059}, "Ta": {"a": 0.049, "b": 0.052, "c": 0.048}, "C": {"a": 0.06, "b": 0.065, "c": 0.06}}}, "ground_state": {"method": "r²SCAN", "program": "dft", "energy_above_hull_meV_per_atom": 48, "magnetic_order": "none"}, "notes_on_the_results": {"notes": ["The zone's boundary is listed only where a wave doubles the cell. The softest mode there has 84% of its kinetic energy on Zr and 14% on Ta. Zr moves furthest."]}, "run_times": {"this_property": ["r²SCAN single point, 76 runs: from 24 s (10 atoms, 672 k-points) to 3.2 min (20 atoms, 336 k-points) on 16 vCPUs, summing to 89 min.", "phonopy, phonon spectrum and thermal properties from given force constants (10 atoms): 2 s on 4 vCPUs (Intel Xeon).", "phonopy, phonon density of states from given force constants (10 atoms): 2 s on 4 vCPUs (Intel Xeon).", "phonopy, phonon dispersion from given force constants (10 atoms): 2 s on 4 vCPUs (Intel Xeon).", "Together these used 24 vCPU-hours."]}}